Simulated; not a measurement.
{"formula": "Re2Al", "space_group": "I4/mmm", "property": "relaxed structure and ground state", "method": {"name": "r²SCANh", "program": "dft", "in_general": "The crystal is relaxed with density functional theory in a plane-wave PAW code, using r²SCANh, a hybrid of r²SCAN with a tenth of exact exchange, with spin. DFT starts from a learned potential's guess (PET-MAD or PET-OMat) where that lies near the starting structure, and from the starting structure too where the guess goes far. A few collinear magnetic orders are tried wherever a moment survives, and the relaxation keeps the starting symmetry unless such an order lowers it. All this is at 0 K, for perfectly ordered crystals, without zero-point energy, spin–orbit coupling, a Hubbard U or long-range dispersion forces. Here r²SCAN relaxes each crystal first and searches its magnetic orders. r²SCANh then relaxes it again on a coarser k-mesh, and its energy is corrected to the usual mesh by the change that r²SCAN shows between the two. That leaves an error of about 2 meV per atom in an insulator, and up to 20 in a metal. Where both functionals give a crystal no moments and a gap of over 0.15 eV, and r²SCAN shows that the coarser mesh displaces its structure, that is corrected in the same way."}, "notes": ["r²SCANh began from r²SCAN's result, and ran on a coarser k-mesh. Its energy is corrected to the usual mesh by the change that r²SCAN shows between the two, which in a metal leaves it uncertain by 5 to 20 meV per atom."], "structure": {"cell": {"a": 2.99, "c": 9.472}, "sites": [["Re", "4e", 0, 0, 0.3298], ["Al", "2a", 0, 0, 0]], "relaxed_in": "r²SCANh", "starting_structure": "a calculated one from the Materials Project", "before_relaxation": {"space_group": "I4/mmm", "cell": {"a": 2.994, "c": 9.54}, "sites": [["Re", "4e", 0, 0, 0.331], ["Al", "2a", 0, 0, 0]]}}, "values": {"volume_Å3_per_atom": 14.11, "density_g_per_cm3": 15.66, "formation_energy_eV_per_atom": -0.352, "band_gap_eV": 0.0, "magnetic_order": "none"}, "notes_on_the_results": {"notes": ["Relaxed Re₂Al: space group I4/mmm, 3 atoms in the primitive cell, 14.11 Å³ per atom, 15.66 g/cm³", "Neighbours: Re has 9 Re (4 at 2.60, 4 at 2.99 and 1 at 3.22 Å) and 4 Al at 2.66 Å [1 more Al at 3.12 Å]. Al has 8 Re at 2.66 Å and 4 Al at 2.99 Å.", "Formation energy: −0.352 eV per atom, from hcp Re (space group P6_3/mmc) and fcc Al (space group Fm-3m).", "Magnetism: no moments. No lower state with moments came from a search in r²SCAN, or from a start with high spins in r²SCANh.", "r²SCAN had relaxed the crystal to 14.20 Å³ per atom.", "Band gap (r²SCANh): none, so it is a metal."]}, "run_times": {"this_calculation": ["r²SCAN single point, 6 runs (3 atoms): from 2 s (512 k-points) to 7 s (800 k-points, spin-polarised, light settings) on 4 vCPUs (AMD EPYC), summing to 29 s.", "r²SCAN relaxation (3 atoms, 972 k-points, 5 steps): 9 s on 4 vCPUs (AMD EPYC).", "r²SCAN relaxation (3 atoms, 6,561 k-points, 6 steps): 9 s on 16 vCPUs (AMD EPYC).", "r²SCANh single point, 3 runs (3 atoms, 512 k-points): from 9.8 min to 93 min (spin-polarised) on 16 vCPUs, summing to 2.3 h.", "r²SCANh relaxation (3 atoms, 512 k-points, 6 steps): 64 min on 16 vCPUs (Intel Xeon).", "Together these used 54 vCPU-hours."]}}